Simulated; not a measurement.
{"formula": "Pd4AgGa", "space_group": "Cmmm", "property": "relaxed structure and formation energy", "method": {"name": "r²SCAN", "program": "dft", "known_error": "On alloys and other crystals with few anions or none in our tests, it missed measured formation enthalpies by 0.05 eV per atom and volumes by 1.5% on average. Its competing phases and elements may have used any of our builds. Put on one zero, their energies agreed within 0.13 meV per atom in nine of ten, but about one magnetic run in fifty ended in another state."}, "notes": ["A learned potential took the relaxation's first steps, and DFT finished it. No distortion of lower symmetry was looked for, except any that an order of spins or orbitals brings, so the crystal may be unstable against one.", "The hull is built from a list of measured and predicted phases of these elements, in the same method. Most of those were relaxed by a learned potential and then loosely by DFT, which in a few left the potential's cell as it was.", "In our tests the cohesive energies of 22 transition metals missed by 0.4 eV per atom on average, and a compound carries its elements' errors in proportion.", "The states at the Fermi level are averaged over about 0.1 eV.", "A label such as Pd1 counts that element's sites, in the structure's order.", "The formation energy is relative to fcc Pd (ferromagnetic in r²SCAN, unlike the real metal; the moments lower that metal by about 10 meV per Pd atom), fcc Ag and α-Ga.", "Our list of phases has no other structure of this formula, so none was compared."], "values": {"formation_energy_eV_per_atom": -0.297, "energy_above_hull_meV_per_atom": 65, "cohesive_energy_eV_per_atom": 3.98, "band_gap_eV": 0.0, "states_at_fermi_level_per_eV_per_atom": 0.33, "unenhanced_sommerfeld_coefficient_mJ_per_K2_per_mol_of_atoms": 0.78, "density_g_per_cm3": 11.06, "volume_Å3_per_atom": 15.09, "magnetic_order": "none", "dimensions_of_bonding": 3, "is_polar": false, "nearest_neighbours_Å": {"Pd–Ga": 2.67, "Pd–Ag": 2.68}, "neighbours": {"Pd1": "2 Ga at 2.67 Å, 2 Ag at 2.69 Å and 8 Pd (2 at 2.79, 2 at 2.81 and 4 at 2.92 Å) [cuboctahedron]", "Pd2": "2 Ag at 2.68 Å, 2 Ga at 2.69 Å and 8 Pd (4 at 2.79 and 4 at 2.92 Å) [cuboctahedron]", "Ag": "8 Pd (4 at 2.68 and 4 at 2.69 Å) and 4 Ga at 2.92 Å [cuboctahedron]", "Ga": "8 Pd (4 at 2.67 and 4 at 2.69 Å) and 4 Ag at 2.92 Å [cuboctahedron]"}, "lowest_mixture_of_other_formulas": [{"formula": "Pd13Ga5", "space_group": "C2/m", "share_of_atoms": 0.5, "formation_energy_eV_per_atom": -0.558, "structure_is_from": "the Materials Project"}, {"formula": "PdAg", "space_group": "R-3m", "share_of_atoms": 0.333, "formation_energy_eV_per_atom": -0.076, "structure_is_from": "the Materials Project"}, {"formula": "Pd5Ga", "space_group": "Pnma", "share_of_atoms": 0.167, "formation_energy_eV_per_atom": -0.351, "structure_is_by_analogy": true}], "energy_above_that_mixture_meV_per_atom": 65}, "structure": {"cell": {"a": 4.143, "b": 10.63, "c": 4.112}, "sites": [["Pd", "4i", 0, 0.3392, 0], ["Pd", "4j", 0, 0.162, 0.5], ["Ag", "2a", 0, 0, 0], ["Ga", "2c", 0.5, 0, 0.5]], "relaxed_in": "r²SCAN", "before_relaxation": {"source": "a calculated one from the Alexandria database", "space_group": "Cmmm", "cell": {"a": 4.233, "b": 10.571, "c": 4.186}, "sites": [["Pd", "4i", 0, 0.3392, 0], ["Pd", "4j", 0, 0.1621, 0.5], ["Ag", "2a", 0, 0, 0], ["Ga", "2c", 0.5, 0, 0.5]]}}, "notes_on_the_results": {"notes": ["No lower state came from starting with parallel spins."]}, "run_times": {"relaxation_and_ground_state": ["The learned potential PET-MAD, first guess at the structure, which DFT may not use (6 atoms): 13 s on 4 vCPUs (AMD EPYC).", "r²SCAN single point, 5 runs (6 atoms): from 7 s (120 k-points, spin-polarised) to 17 s (960 k-points) on 4 vCPUs (AMD EPYC), summing to 59 s.", "r²SCAN relaxation (6 atoms, 400 k-points, 7 steps): 20 s on 4 vCPUs (AMD EPYC).", "r²SCAN single point with band energies (6 atoms, 480 k-points, bands at 375 k-points): 8 s on 16 vCPUs (Intel Xeon).", "Together these used 8.3 vCPU-minutes."]}}